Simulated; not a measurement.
{"formula": "Ba3Sr9Al4O16F4", "space_group": "P422", "property": "piezoelectric response", "method": {"name": "r²SCAN, from the Berry phases and stresses of strained cells, the Born charges and the vibrations at Γ, at 0 K", "program": "dft", "known_error": "In our tests of r²SCAN on three crystals like wurtzite, d₃₃ was 2 to 20% from the measured one, and a soft crystal's coefficients, or those whose electrons' and atoms' parts largely cancel, can be much further off."}, "notes": ["The coefficients are the independent ones of one domain, in Voigt's notation, with x along a and y in the plane of a and b. e is for a held strain, and d for a free crystal. Both change sign in the inverted crystal.", "The remaining notes are on the crystal's structure and ground state.", "The gap in r²SCAN is typically 20 to 30% too narrow, by our tests."], "caution": "Some of these results are doubtful; see the notes after them.", "values": {"largest_longitudinal_e_C_per_m2": 0.0, "largest_longitudinal_d_pC_per_N": 0.0, "largest_shear_d_pC_per_N": 0.9, "size_of_hydrostatic_d_pC_per_N": 0.0, "largest_longitudinal_g_mV_m_per_N": 0.0, "largest_thickness_coupling_k2_percent": 0.0, "largest_shear_thickness_coupling_k2_percent": 0.0, "largest_clamped_film_e31f_C_per_m2": 0.06, "largest_harvesting_figure_GPa": 0.03, "e_C_per_m2": {"e14": -0.06}, "d_pC_per_N": {"d14": -0.9}, "elastic_constants_GPa": {"C11": 164, "C12": 60.2, "C13": 62.7, "C33": 205, "C44": 68.4, "C66": 57.2}}, "structure": {"cell": {"a": 6.868, "c": 11.187}, "sites": [["Ba", "1a", 0, 0, 0], ["Ba", "1b", 0, 0, 0.5], ["Ba", "1c", 0.5, 0.5, 0], ["Sr", "1d", 0.5, 0.5, 0.5], ["Sr", "8p", 0.1694, 0.3322, 0.2512], ["Al", "2e", 0.5, 0, 0], ["Al", "2f", 0.5, 0, 0.5], ["O", "8p", 0.1396, 0.3616, 0.8963], ["O", "8p", 0.1429, 0.3633, 0.6024], ["F", "2g", 0, 0, 0.2515], ["F", "2h", 0.5, 0.5, 0.2567]], "relaxed_in": "r²SCAN", "starting_structure": "a calculated one from the Materials Project"}, "ground_state": {"method": "r²SCAN", "program": "dft", "energy_above_hull_meV_per_atom": 0, "magnetic_order": "none"}, "notes_on_the_results": {"notes": ["Its symmetry allows a shear response alone, and no longitudinal one. Of e₁₄, 0.00 comes from the electrons with the atoms held, and −0.06 from the atoms' shifts, to which the vibration at 69 cm⁻¹ (90% Sr, by kinetic energy) gives −0.11.", "A plate's most nearly longitudinal thickness vibration has a coupling k² of under 0.1%, however the plate is cut. A shear thickness vibration's k² is under 0.1% in any cut.", "In a film that its substrate holds in the plane, the transverse coefficient e₃₁,f, which is the charge on its faces for a stretch in the plane, is up to 0.06 C/m² in size, with the film's normal along any direction 89° from c. With that normal, e₃₁,f is −0.06 C/m² for a stretch along (x, y, z) = (−0.01, 0.71, 0.71) if the normal lies between x and z, against +0.06 for one across that. Of the −0.06, 0.00 comes from the electrons with the atoms held, and −0.06 from the atoms' shifts, to which the vibration at 69 cm⁻¹ (90% Sr, by kinetic energy) gives −0.11. The harvesting figure e₃₁,f²/ε is under 0.1 GPa.", "The largest shear coefficient of any cut is 0.9 pC/N in size, with the field along any direction normal to c, and the shear in the plane normal to the field. The crystal isn't polar, so an equal pressure on all sides gives no polarisation.", "No total e here reaches 0.1 C/m², and two programs' values can differ by 0.02 C/m², so e and the figures that follow from it are rough."]}, "run_times": {"this_property": ["r²SCAN DFPT Γ-point phonons, permittivity and Born charges with their ground state (36 atoms, 16 k-points, further k-points of its own for the field's response): 84 s on 16 vCPUs (AMD EPYC).", "r²SCAN single point with Berry-phase polarisation (36 atoms, 48 k-points): 42 s on 4 vCPUs (AMD EPYC).", "r²SCAN single point with Berry-phase polarisation, 4 runs (36 atoms, 48 k-points): 17 to 28 s each on 16 vCPUs (AMD EPYC), summing to 86 s.", "Together these used 48 vCPU-minutes."]}}